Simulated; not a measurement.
{"formula": "CaLaMgZn", "space_group": "P4mm", "property": "surface energy and work function", "of": {"face": "(1 0 0)", "termination": "half a plane of MgZn, with CaLa at 1.85 Å beneath it as cut"}, "method": {"name": "r²SCAN on a slab", "program": "dft", "known_error": "In our r²SCAN tests on four faces of Fe and Ni, work functions were 0.25 to 1.0 eV too low, and Fe's mean surface energy matched measurement; other magnets' are untested."}, "notes": ["The slab was started in the crystal's magnetic order, and no other was tried at the face.", "The surface stress is rough: in our test on one face of a metal, it went from 0.8 to 1.9 N/m with the mesh and the thickness.", "The cut leaves half of one plane on each side, and a face that ends in a whole plane can have very different values.", "The cut breaks 6.5 Ca–Mg (3.46 Å), 6.5 Ca–Zn (3.16 Å), 6.5 La–Mg (3.55 Å), 6.5 La–Zn (3.23 Å), 3.3 Ca–Ca (3.71 Å), 3.3 La–La (3.71 Å) and 3.3 Mg–Mg (3.71 Å) bonds per nm², for the two new faces together.", "The slab is bare and stoichiometric. A learned potential (PET-OMat) chose its cut and starting positions, from which r²SCAN relaxed it. A reconstruction may have been missed, and no other thickness was tried."], "caution": "The crystal's structure or ground state is in some doubt; see the notes after the results.", "structure": {"cell": {"a": 3.708, "c": 8.287}, "sites": [["Ca", "1a", 0, 0, 0], ["La", "1a", 0, 0, 0.4396], ["Mg", "1b", 0.5, 0.5, 0.7277], ["Zn", "1b", 0.5, 0.5, 0.2125]], "relaxed_in": "r²SCAN", "starting_structure": "a calculated one from the Alexandria database", "slab": {"atoms": 24, "thickness_A": 11.1, "surface_cell": {"a": 3.71, "b": 16.57, "gamma": 90.0}}}, "values": {"surface_energy_J_per_m2": 0.85, "work_function_eV": 3.25, "tensile_surface_stress_averaged_over_directions_N_per_m": 0.7, "outer_atoms_move_out_from_slab_middle_A": {"Mg": 0.16, "Zn": -0.2}}, "ground_state": {"method": "r²SCAN", "program": "dft", "energy_above_hull_meV_per_atom": 35, "magnetic_order": "ferromagnetic", "kind_of_order_is_decided_in_this_method": false}, "notes_on_the_results": {"notes": ["Relaxing forms new Mg–Zn bonds of 3.00 Å.", "Another cut of this face gives 0.88 J/m², as the mean of its two sides.", "The remaining notes are on the crystal's structure and ground state.", "The magnetic order is undecided, since a rougher run with opposed spins, which are slight within the atomic spheres, ended near or below parallel spins and wasn't followed up. DFT often gives a metal weak moments that the real one lacks, so this one's may not be real."]}, "run_times": {"this_property": ["The learned potential PET-OMat, first guess at the structure, which DFT may not use (4 atoms): 11 s on 4 vCPUs (AMD EPYC).", "The learned potential PET-OMat, screening and relaxations of candidate slabs, 3 runs (at most 96 atoms): from 28 s (1 face) to 2.3 min (14 faces) on 16 vCPUs (AMD EPYC), summing to 3.2 min.", "r²SCAN relaxation in a fixed cell, 5 runs (spin-polarised, cell with vacuum): from 36 s (8 atoms, 100 k-points, 4 steps) to 4.6 min (16 atoms, 40 k-points, 6 steps) on 16 vCPUs (Intel Xeon), summing to 18 min.", "r²SCAN single point, 4 runs (spin-polarised): from 84 s to 4.0 min (both of those: 4 atoms, 1,800 k-points) on 4 vCPUs (Intel Xeon), summing to 10 min.", "r²SCAN single point, 5 runs (spin-polarised): from 1.9 min (8 atoms, 1,080 k-points) to 7.8 min (24 atoms, 60 k-points, cell with vacuum) on 16 vCPUs, summing to 22 min.", "Together these used 12 vCPU-hours.", "These runs were for 5 cuts of its faces together."]}}